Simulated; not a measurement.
{"formula": "Ni3InSnSe2", "space_group": "R-3m", "property": "relaxed structure and formation energy", "method": {"name": "r²SCAN", "program": "dft", "known_error": "On compounds other than oxides and halides in our tests, it missed measured formation enthalpies by 0.06 eV per atom and volumes by 1.6% on average. Its competing phases and elements may have used any of our builds. Put on one zero, their energies agreed within 0.13 meV per atom in nine of ten, but about one magnetic run in fifty ended in another state."}, "notes": ["A learned potential took the relaxation's first steps, and DFT finished it. No distortion of lower symmetry was looked for, except any that an order of spins or orbitals brings, so the crystal may be unstable against one.", "The values with spin–orbit coupling rest on a further run, with no atom moved. All the others leave it out.", "The hull is built from a list of measured and predicted phases of these elements, in the same method. Most of those were relaxed by a learned potential and then loosely by DFT, which in a few left the potential's cell as it was.", "In our tests the cohesive energies of 22 transition metals missed by 0.4 eV per atom on average, and a compound carries its elements' errors in proportion.", "The states at the Fermi level are averaged over about 0.1 eV.", "Our list of phases has no other structure of this formula, so none was compared."], "structure": {"cell": {"a": 5.442, "c": 13.991}, "sites": [["Ni", "9d", 0.5, 0, 0.5], ["In", "3a", 0, 0, 0], ["Sn", "3b", 0, 0, 0.5], ["Se", "6c", 0, 0, 0.2849]], "relaxed_in": "r²SCAN", "before_relaxation": {"source": "a calculated one, made by putting other elements into a structure from the Materials Project or the Crystallography Open Database and relaxing it with the learned potential PET-OMat", "space_group": "R-3m", "cell": {"a": 5.46, "c": 14.229}, "sites": [["Ni", "9d", 0.5, 0, 0.5], ["In", "3a", 0, 0, 0], ["Sn", "3b", 0, 0, 0.5], ["Se", "6c", 0, 0, 0.2851]]}}, "values": {"formation_energy_eV_per_atom": -0.326, "energy_above_hull_meV_per_atom": 64, "cohesive_energy_eV_per_atom": 3.85, "band_gap_eV": 0.0, "states_at_fermi_level_per_eV_per_atom": 0.49, "unenhanced_sommerfeld_coefficient_mJ_per_K2_per_mol_of_atoms": 1.14, "density_g_per_cm3": 7.88, "volume_Å3_per_atom": 17.09, "magnetic_order": "none", "formation_energy_with_spin_orbit_eV_per_atom": -0.323, "band_gap_with_spin_orbit_eV": 0.0, "states_at_fermi_level_with_spin_orbit_per_eV_per_atom": 0.5, "dimensions_of_bonding": 3, "is_polar": false, "nearest_neighbours_Å": {"Ni–Se": 2.28, "Ni–Sn": 2.72, "Ni–In": 2.81}, "neighbours": {"Ni": "2 Se at 2.28 Å (180° apart), 4 Ni at 2.72 Å, 2 Sn at 2.72 Å and 2 In at 2.81 Å", "In": "6 Ni at 2.81 Å and 6 Se at 3.21 Å", "Sn": "6 Ni at 2.72 Å and 2 Se at 3.01 Å [6 more Se at 3.55 Å]", "Se": "3 Ni at 2.28 Å, 1 Sn at 3.01 Å and 3 In at 3.21 Å [distorted SeNi₃ trigonal pyramid]"}, "shortest_distances_of_other_pairs_Å": {"In–Sn": 3.91}, "lowest_mixture_of_other_formulas": [{"formula": "Ni5SnSe2", "space_group": "I4/mmm", "share_of_atoms": 0.49, "formation_energy_eV_per_atom": -0.277, "structure_is_from": "Alexandria"}, {"formula": "InSe", "space_group": "P6_3/mmc", "share_of_atoms": 0.204, "formation_energy_eV_per_atom": -0.682, "structure_is_from": "the Materials Project"}, {"formula": "Ni3Sn2", "space_group": "Pnma", "share_of_atoms": 0.204, "formation_energy_eV_per_atom": -0.215, "structure_is_from": "the Materials Project"}, {"formula": "In2Se3", "space_group": "P6_1", "share_of_atoms": 0.102, "formation_energy_eV_per_atom": -0.692, "structure_is_from": "the Materials Project"}], "energy_above_that_mixture_meV_per_atom": 64}, "notes_on_the_results": {"notes": ["Through its 6 Se, In shares edges with 6 In. That count leaves out Ni and Sn.", "The formation energy is relative to ferromagnetic fcc Ni, tetragonal In, grey Sn and trigonal Se.", "No lower state came from starting with parallel or opposed spins."]}, "run_times": {"relaxation_and_ground_state": ["r²SCAN single point, 12 runs: from 5 s (7 atoms, 320 k-points, spin-polarised, light settings) to 45 s (14 atoms, 160 k-points, spin-polarised, light settings) on 4 vCPUs, summing to 3.6 min.", "r²SCAN relaxation (7 atoms, 7×7×7 k-mesh, 6 steps): 27 s on 4 vCPUs (Intel Xeon Platinum 8259CL).", "r²SCAN single point with band energies (7 atoms, 7×7×7 k-mesh, bands at 189 k-points): 16 s on 4 vCPUs (Intel Xeon Platinum 8488C).", "r²SCAN single point with density of states (7 atoms, 196 k-points, 1,568-point k-mesh for the density of states): 15 s on 4 vCPUs (Intel Xeon Platinum 8375C).", "r²SCAN+SOC single point with density of states (7 atoms, 196 k-points, 1,568-point k-mesh for the density of states): 20 s on 16 vCPUs (AMD EPYC).", "Together these used 24 vCPU-minutes."]}}